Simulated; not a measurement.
{"formula": "In2ZrF6", "space_group": "C2/m", "property": "electronic permittivity and Born charges", "method": {"name": "HSE06 perturbation theory, with the ions held, on the structure from r²SCAN+rVV10", "program": "dft", "known_error": "In our tests of HSE06 on 19 crystals without moments, the electronic permittivity was typically 2% from the measured one, and at worst 35% too low."}, "notes": ["The indices and the reflectance, at normal incidence, hold well below the gap and above the vibrations, and the polarisability is by Clausius and Mossotti's relation. A single permittivity is a mean over directions, and the single index and the reflectance follow from the mean electronic permittivity. The principal indices are listed lowest first, and the birefringence is their spread.", "Tensors have x along a and y in the plane of a and b, and a Born tensor is that of the atom at its site's listed position, with a row for each direction of the field. An element's sites are numbered in the structure's order.", "The structure's stability wasn't tested in HSE06.", "The remaining notes are on the crystal's structure and ground state.", "The gap of a halide in r²SCAN+rVV10 is typically 25 to 35% too narrow, by our tests."], "structure": {"cell": {"a": 6.785, "b": 7.546, "c": 6.791, "beta": 109.5}, "sites": [["In", "4i", 0.3603, 0, 0.6683], ["Zr", "2a", 0, 0, 0], ["F", "4i", 0.3088, 0, 0.0281], ["F", "8j", 0.0492, 0.1864, 0.2216]], "relaxed_in": "r²SCAN+rVV10", "starting_structure": "a calculated one from the Alexandria database"}, "values": {"electronic_permittivity": 3.26, "refractive_index": 1.81, "principal_refractive_indices": [1.714, 1.723, 1.968], "birefringence": 0.255, "reflectance_below_the_gap": 0.082, "electronic_polarisability_Å3_per_formula_unit": 16.8, "electronic_permittivity_tensor": [[3.54, 0, -0.45], [0, 2.97, 0], [-0.45, 0, 3.27]], "born_charges_e": [{"site": "In", "mean": 1.85, "tensor": [[1.11, 0, -0.06], [0, 2.24, 0], [0.33, 0, 2.21]]}, {"site": "Zr", "mean": 5.34, "tensor": [[5.49, 0, -0.58], [0, 5.05, 0], [-0.39, 0, 5.49]]}, {"site": "F1", "mean": -1.58, "tensor": [[-2.28, 0, 0.17], [0, -0.57, 0], [-0.14, 0, -1.89]]}, {"site": "F2", "mean": -1.47, "tensor": [[-0.79, 0.09, 0.09], [-0.08, -2.1, -0.83], [0, -0.94, -1.54]]}]}, "ground_state": {"method": "r²SCAN+rVV10", "program": "dft", "energy_above_hull_meV_per_atom": 68, "magnetic_order": "none"}, "notes_on_the_results": {"notes": ["Light that passes straight through the layers has indices of 1.723 and 1.866, which differ by 0.143."]}, "run_times": {"this_property": ["HSE06 single point (9 atoms, 18 k-points): 7 s on 16 vCPUs (AMD EPYC).", "HSE06 DFPT permittivity and Born charges with their ground state (9 atoms, 18 k-points, further k-points of its own for the field's response): 37 s on 16 vCPUs (AMD EPYC).", "Together these used 12 vCPU-minutes."]}}